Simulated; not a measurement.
{"formula": "SrLaAgSe2S", "space_group": "Cmcm", "property": "point defect", "of": {"defect": "F on Se's site"}, "method": {"name": "HSE06 supercell at one k-point, with the atoms held where r²SCAN+rVV10 left them after a search in PBEsol, and corrected for its size", "program": "VASP 6.6.1, with our DFT code for the band gap and the permittivities, and pydefect 0.10.1 for the correction"}, "notes": ["Charges from +1 to −1 were calculated, in a supercell of 60 atoms whose images lie 10.8 Å apart. There, at one mean-value k-point, away from Γ, VASP relaxed twelve defect structures with PBEsol, and then, with r²SCAN+rVV10, the best at each charge that the defect held. A relaxation stops, often at its first step in the second functional, once it is predicted to gain under 4 meV more in the first or 8 meV in the second, and that gain is counted. One that runs out of steps may have up to 50 meV left. The size correction (after Kumagai and Oba) uses a static permittivity of 12.6 to 18.0 by axis.", "Only the nearest neighbours are listed, so longer bonds may be left out.", "The remaining notes are on the crystal's structure and ground state.", "r²SCAN+rVV10 puts Cu's and Ag's filled d levels too high, so such a compound's gap is typically 0.6 to 1.1 eV too narrow, and can close."], "caution": "Some of these results are doubtful; see the notes after them.", "values": {"host_band_gap_eV": 2.31, "stable_charges": [1, -1], "further_charges_may_be_stable": true, "transition_levels": [{"charges": "+1/-1", "above_valence_band_eV": 2.17, "below_conduction_band_eV": 0.14}]}, "structure": {"cell": {"a": 4.251, "b": 13.63, "c": 10.77}, "sites": [["Ag", "4c", 0, 0.4772, 0.25], ["Sr", "4c", 0, 0.7426, 0.25], ["La", "4a", 0, 0, 0], ["Se", "8f", 0, 0.352, 0.065], ["S", "4c", 0, 0.0852, 0.25]], "relaxed_in": "r²SCAN+rVV10", "starting_structure": "a calculated one from the Open Quantum Materials Database"}, "ground_state": {"method": "r²SCAN+rVV10", "program": "our DFT code", "energy_above_hull_meV_per_atom": 26, "magnetic_order": "none"}, "notes_on_the_results": {"notes": ["VASP then ran HSE06 on three of the defect's structures and on the perfect cell, with the atoms held. Those are the states that were stable in r²SCAN or might become so, and the hybrid hasn't tested any other charge. The valence-band top is the perfect cell's highest level, moved by r²SCAN's step from its k-point to the true top, and the gap of 2.3 eV is HSE06's by our DFT code.", "As the Fermi level rises through the gap, the defect's charge goes from +1 to −1. (+1/−1) lies 2.17 eV above the valence-band top and 0.14 eV below the conduction-band bottom. It takes more than one electron at once, but there the charge 0 lies 0.09 eV higher, so near that a negative U isn't shown.", "Counting from the valence-band top, the study from r²SCAN+rVV10's energies, in the same gap, has (+1/−1) at 1.98 eV.", "At a charge of +1, it has 2 La at 2.40 Å and 1 Ag at 2.68 Å, where Se had 1 Ag at 2.62 Å, 2 La at 3.01 Å and 3 Sr at 3.27 to 3.63 Å (of which 3 Sr are now 3.96 to 4.13 Å away), and lies 0.9 Å off the site. At a charge of −1, it has 2 La at 2.46 Å, 1 Sr at 2.52 Å and 1 Ag at 2.87 Å, where Se had 1 Ag at 2.62 Å, 2 La at 3.01 Å and 3 Sr at 3.27 to 3.63 Å (of which 1 Ag is now 3.24 Å away and 2 Sr are now 4.64 Å away), and lies 1.5 Å off the site.", "Much of the conduction-band bottom lies on La, whose 4f levels r²SCAN+rVV10 misplaces, so the defect's levels are less sure than usual."], "on_the_method": {"known_error": "Twenty donors' levels were 0.13 eV from measured ones on average, but the eight deeper than 0.1 eV were 0.3 off and the worst 1.2."}}, "run_times": {"this_property": ["Our DFT code, r²SCAN single point, 2 runs (12 atoms): 12 s (48 k-points) and 20 s (144 k-points) on 4 vCPUs (AMD EPYC).", "Our DFT code, r²SCAN single point with band energies, 2 runs (12 atoms, 48 k-points): 16 s (bands at 16 k-points) and 19 s (bands at 52 k-points) on 4 vCPUs (AMD EPYC).", "Our DFT code, HSE06 single point with band energies (12 atoms, 48 k-points, bands at 2 k-points): 2.5 min on 16 vCPUs (AMD EPYC).", "Our DFT code, r²SCAN single point with band energies (12 atoms, 96 k-points, bands at 4 k-points): 20 s on 4 vCPUs (AMD EPYC).", "Our DFT code, r²SCAN DFPT Γ-point phonons, permittivity and Born charges with their ground state (12 atoms, 81 k-points, further k-points of its own for the field's response): 72 s on 16 vCPUs (AMD EPYC).", "pydefect, finite-size charge corrections, 13 runs: 2 to 3 s each on 4 vCPUs (AMD EPYC), summing to 27 s.", "Its runs, timed or not, include those on the perfect crystal, and the semilocal search for the defect's structures."]}}